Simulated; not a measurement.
{"material": "amorphous Ca₀.₇Hf₀.₃O₁.₃ on GaN", "family": "amorphous insulators on GaN and silicon carbide", "design": {"channel": "GaN", "host": "Ca", "guest": "Hf", "share": 0.3, "nitrogen": 0}, "what": "one cell of amorphous Ca₀.₇Hf₀.₃O₁.₃", "formula": "Ca33Hf14O61", "method": "Quenched from the melt with the learned potential PET-MAD, which also gave the vibrations, and relaxed with its cell in r²SCAN (our DFT code). The gap with vibrations is from one snapshot, so its difference from the gap at rest is noisy. A gap is at Γ. It passes over one filled level for every 20 anions, and up to as many empty ones that are spread over fewer than ten atoms. The optical permittivity is from r²SCAN in VASP.", "check_against_measurements": {"summary": "Barriers for holes were compared with 18 photoemission values from three groups, mostly of simple oxides on GaN. A change of insulator within one group's values was 0.63 eV off, against 1.03 eV for predicting no change, but among the metal oxides alone it was hardly better than predicting no change. Barriers for electrons failed the same check (1.6 eV off, no better than no change), and oxynitrides, the interface's own dipole and the other properties are unchecked.", "properties": {"barrier for holes": {"bar": "missed, with an error in a change of 0.63 eV, where 0.5 was allowed and predicting no change gives 1.03", "least_change_taken_as_resolved": "0.65 eV"}}, "failed": {"barrier for electrons": "an error in a change of 1.63 eV, against a bar of 0.50 and 1.60 for predicting no change"}}, "known_limit": "Against 12 measured cases on GaN and SiC, ten of this method's conduction edges were within about 0.8 eV, as often high as low. MgO's was about 3 eV too low, and that of an oxide of Al and Ti 1.5 eV too high. So a change in the barrier for electrons between insulators was no better than predicting none.", "caveats": ["By our own rule, a cell is partly crystallised if its cations' strongest Bragg peak is over half a perfect crystal's. Glassy ones have 0.15 to 0.4 of it, and some lie between.", "The hybrid's gaps of these glasses can miss those of real films by about 2 eV either way. Silica's is 9.9 eV against a measured 8.9 (Afanas'ev and Stesmans, 2000), and MgO's barriers on GaN are 2.3 eV for holes and 0.1 for electrons, against a measured 1.2 and 2.8 (Supardan and colleagues, 2019)."], "quench_ps": 13.8, "partly_crystallised": false, "density_g_cm3": 4.648, "optical_permittivity_zz": 3.21, "gap_ev": {"r2scan": 3.738, "hse06": 4.693, "dielectric_dependent_pbe0": 5.961, "dielectric_dependent_pbe0_with_vibrations": 5.679}, "cations": {"Ca": {"anions_around": 5.364, "median_bond_angstrom": 2.341}, "Hf": {"anions_around": 5.643, "median_bond_angstrom": 2.051}}, "largest_force_left_ev_angstrom": 0.055, "structure_from_learned_potential": {"lattice_angstrom": [[11.989, 0.0, 0.0], [0.0, 11.989, 0.0], [0.0, 0.0, 11.989]], "sites_fractional": [["O", 0.5425, 0.6644, 0.754], ["O", 0.748, 0.945, 0.9505], ["O", 0.8085, 0.8002, 0.1818], ["Hf", 0.98, 0.4733, 0.9708], ["O", 0.1964, 0.3861, 0.3481], ["O", 0.0263, 0.3925, 0.1102], ["Hf", 0.1016, 0.9632, 0.1232], ["Hf", 0.4069, 0.764, 0.7849], ["Ca", 0.4985, 0.9083, 0.3133], ["O", 0.71, 0.3864, 0.1225], ["Ca", 0.7308, 0.2886, 0.9529], ["O", 0.6911, 0.3117, 0.7677], ["O", 0.2123, 0.3897, 0.5983], ["Ca", 0.0235, 0.207, 0.0757], ["Ca", 0.4559, 0.3043, 0.9396], ["O", 0.6138, 0.0887, 0.5002], ["Ca", 0.6247, 0.6839, 0.567], ["Hf", 0.2423, 0.2862, 0.4752], ["O", 0.7171, 0.8335, 0.6508], ["O", 0.8479, 0.0078, 0.4443], ["Ca", 0.0985, 0.5177, 0.2424], ["Ca", 0.7867, 0.8509, 0.362], ["Ca", 0.8638, 0.3934, 0.736], ["Hf", 0.6264, 0.028, 0.8655], ["O", 0.8636, 0.5577, 0.12], ["O", 0.6128, 0.6431, 0.1111], ["Ca", 0.5159, 0.0999, 0.1422], ["O", 0.5037, 0.8994, 0.1272], ["O", 0.3924, 0.057, 0.0004], ["O", 0.2628, 0.2849, 0.9948], ["Ca", 0.8539, 0.9591, 0.634], ["O", 0.7545, 0.075, 0.7573], ["O", 0.9624, 0.4703, 0.3739], ["O", 0.6145, 0.2561, 0.3479], ["Hf", 0.745, 0.1345, 0.3904], ["O", 0.0368, 0.627, 0.9637], ["Ca", 0.447, 0.5716, 0.0679], ["O", 0.517, 0.5082, 0.2675], ["O", 0.1143, 0.1831, 0.445], ["Ca", 0.5789, 0.4704, 0.7659], ["O", 0.0562, 0.6951, 0.1865], ["O", 0.1972, 0.1166, 0.1491], ["O", 0.3785, 0.7174, 0.9602], ["Ca", 0.5707, 0.4326, 0.4791], ["Ca", 0.58, 0.9278, 0.5803], ["Ca", 0.6612, 0.8165, 0.0635], ["Ca", 0.9152, 0.0258, 0.8861], ["O", 0.1158, 0.9343, 0.2898], ["O", 0.7916, 0.2241, 0.5492], ["O", 0.8723, 0.2202, 0.3218], ["Ca", 0.2609, 0.0306, 0.364], ["O", 0.3973, 0.4122, 0.7976], ["Ca", 0.864, 0.3956, 0.2311], ["Ca", 0.795, 0.0487, 0.1099], ["O", 0.3351, 0.1418, 0.5211], ["O", 0.3351, 0.8643, 0.3855], ["Hf", 0.2482, 0.1245, 0.9598], ["Hf", 0.6621, 0.1946, 0.6556], ["O", 0.9867, 0.9241, 0.7497], ["O", 0.6091, 0.8027, 0.4125], ["Hf", 0.5855, 0.3672, 0.2269], ["O", 0.2466, 0.861, 0.0983], ["Ca", 0.6946, 0.7685, 0.8166], ["Ca", 0.9982, 0.0673, 0.3461], ["O", 0.2795, 0.5697, 0.1699], ["O", 0.8036, 0.6764, 0.4357], ["O", 0.8663, 0.1783, 0.9932], ["O", 0.5826, 0.4655, 0.9551], ["O", 0.5389, 0.2836, 0.5825], ["Hf", 0.3875, 0.8853, 0.0074], ["O", 0.7041, 0.5114, 0.5956], ["Ca", 0.0996, 0.5191, 0.5083], ["Ca", 0.282, 0.2878, 0.1857], ["O", 0.6051, 0.148, 0.975], ["O", 0.2617, 0.1605, 0.8016], ["Hf", 0.4808, 0.1857, 0.4448], ["O", 0.9402, 0.4566, 0.5863], ["O", 0.5362, 0.8785, 0.8854], ["O", 0.3014, 0.9003, 0.85], ["Hf", 0.9249, 0.7221, 0.0875], ["Ca", 0.3472, 0.5218, 0.3486], ["O", 0.2862, 0.681, 0.7112], ["O", 0.5404, 0.0795, 0.7248], ["Ca", 0.111, 0.8484, 0.8464], ["O", 0.0372, 0.3909, 0.8436], ["Ca", 0.2029, 0.7688, 0.2909], ["O", 0.7224, 0.4625, 0.3557], ["O", 0.0977, 0.0523, 0.9639], ["O", 0.4562, 0.5792, 0.5138], ["O", 0.468, 0.2955, 0.1361], ["O", 0.6853, 0.0411, 0.2624], ["Ca", 0.3554, 0.0373, 0.7042], ["Ca", 0.2166, 0.34, 0.7991], ["Ca", 0.3361, 0.7419, 0.5236], ["Ca", 0.3494, 0.5159, 0.6555], ["O", 0.3987, 0.3286, 0.4011], ["Ca", 0.9569, 0.2932, 0.4751], ["O", 0.9661, 0.049, 0.1661], ["Hf", 0.7193, 0.5458, 0.0241], ["O", 0.4318, 0.0913, 0.3132], ["O", 0.8234, 0.4583, 0.9113], ["O", 0.7821, 0.692, 0.9628], ["Hf", 0.8265, 0.5215, 0.4749], ["Ca", 0.1978, 0.6802, 0.0458], ["O", 0.0112, 0.8546, 0.0193], ["Ca", 0.6609, 0.6391, 0.292], ["O", 0.4243, 0.8612, 0.6479], ["O", 0.2108, 0.6347, 0.4227]]}, "structure_after_r2scan": {"lattice_angstrom": [[11.953, -0.098, 0.012], [-0.098, 12.077, 0.155], [0.012, 0.155, 11.876]], "sites_fractional": [["O", 0.5533, 0.674, 0.7546], ["O", 0.7343, 0.9667, 0.9791], ["O", 0.8196, 0.7773, 0.1998], ["Hf", 0.9897, 0.4835, 0.9791], ["O", 0.1991, 0.3782, 0.3369], ["O", 0.0394, 0.3914, 0.1152], ["Hf", 0.0993, 0.9763, 0.1141], ["Hf", 0.4097, 0.7589, 0.7828], ["Ca", 0.5024, 0.9102, 0.3257], ["O", 0.7171, 0.3925, 0.1258], ["Ca", 0.7266, 0.3066, 0.9557], ["O", 0.6942, 0.31, 0.7711], ["O", 0.2009, 0.3875, 0.5948], ["Ca", 0.0379, 0.2244, 0.0236], ["Ca", 0.4657, 0.3045, 0.9327], ["O", 0.5982, 0.0752, 0.5028], ["Ca", 0.6241, 0.6907, 0.5613], ["Hf", 0.2324, 0.2847, 0.4713], ["O", 0.7268, 0.8341, 0.6342], ["O", 0.8459, 0.0049, 0.4328], ["Ca", 0.0982, 0.518, 0.2585], ["Ca", 0.7958, 0.8339, 0.3803], ["Ca", 0.8907, 0.3486, 0.7687], ["Hf", 0.6051, 0.0363, 0.8898], ["O", 0.8798, 0.5533, 0.1122], ["O", 0.6231, 0.6408, 0.11], ["Ca", 0.5027, 0.1055, 0.1494], ["O", 0.4983, 0.8997, 0.132], ["O", 0.4159, 0.0533, 0.9766], ["O", 0.2737, 0.2779, 0.9746], ["Ca", 0.8525, 0.9769, 0.629], ["O", 0.7238, 0.0482, 0.7593], ["O", 0.9626, 0.4605, 0.3892], ["O", 0.6059, 0.25, 0.3455], ["Hf", 0.7321, 0.1224, 0.392], ["O", 0.0488, 0.6348, 0.9574], ["Ca", 0.4591, 0.5638, 0.0668], ["O", 0.5178, 0.5037, 0.2699], ["O", 0.102, 0.182, 0.4419], ["Ca", 0.5904, 0.4799, 0.7607], ["O", 0.0684, 0.6901, 0.1825], ["O", 0.2076, 0.114, 0.1266], ["O", 0.3861, 0.7142, 0.9646], ["Ca", 0.5595, 0.4336, 0.4747], ["Ca", 0.5866, 0.9449, 0.6358], ["Ca", 0.6702, 0.8245, 0.089], ["Ca", 0.9052, 0.0173, 0.9003], ["O", 0.1035, 0.9445, 0.2826], ["O", 0.7917, 0.1925, 0.5622], ["O", 0.8542, 0.2192, 0.3213], ["Ca", 0.2551, 0.0324, 0.3641], ["O", 0.4084, 0.4108, 0.7894], ["Ca", 0.8701, 0.3938, 0.2375], ["Ca", 0.7843, 0.0973, 0.1074], ["O", 0.3228, 0.139, 0.5207], ["O", 0.326, 0.865, 0.3843], ["Hf", 0.2618, 0.1159, 0.9511], ["Hf", 0.6559, 0.194, 0.6661], ["O", 0.9716, 0.9296, 0.7561], ["O", 0.6154, 0.7798, 0.3856], ["Hf", 0.5874, 0.3676, 0.2267], ["O", 0.2408, 0.8644, 0.0865], ["Ca", 0.707, 0.7839, 0.8147], ["Ca", 0.9875, 0.0811, 0.3272], ["O", 0.2832, 0.5332, 0.1539], ["O", 0.818, 0.6634, 0.4537], ["O", 0.8731, 0.2011, 0.948], ["O", 0.596, 0.47, 0.9517], ["O", 0.5448, 0.2785, 0.5792], ["Hf", 0.3903, 0.879, 0.006], ["O", 0.6839, 0.5125, 0.5912], ["Ca", 0.0842, 0.5226, 0.5288], ["Ca", 0.2678, 0.3318, 0.1568], ["O", 0.6144, 0.1632, 0.9979], ["O", 0.255, 0.155, 0.79], ["Hf", 0.4727, 0.1845, 0.4492], ["O", 0.9262, 0.4342, 0.6053], ["O", 0.5397, 0.8779, 0.8799], ["O", 0.3044, 0.8937, 0.8451], ["Hf", 0.9317, 0.7242, 0.0903], ["Ca", 0.3444, 0.5171, 0.3468], ["O", 0.2944, 0.6708, 0.7071], ["O", 0.5223, 0.0987, 0.7466], ["Ca", 0.1069, 0.8657, 0.8545], ["O", 0.0528, 0.3785, 0.87], ["Ca", 0.1852, 0.78, 0.2978], ["O", 0.7238, 0.455, 0.3604], ["O", 0.107, 0.0455, 0.9445], ["O", 0.449, 0.5816, 0.5078], ["O", 0.4652, 0.3091, 0.1321], ["O", 0.6752, 0.0425, 0.257], ["Ca", 0.3462, 0.0351, 0.6956], ["Ca", 0.2252, 0.3341, 0.7949], ["Ca", 0.3367, 0.7371, 0.5198], ["Ca", 0.3474, 0.5087, 0.6475], ["O", 0.3945, 0.332, 0.418], ["Ca", 0.9454, 0.2822, 0.4835], ["O", 0.967, 0.0749, 0.1373], ["Hf", 0.7302, 0.5531, 0.0207], ["O", 0.4261, 0.0902, 0.3188], ["O", 0.8366, 0.4657, 0.9081], ["O", 0.7918, 0.7046, 0.9667], ["Hf", 0.8187, 0.509, 0.4894], ["Ca", 0.2087, 0.6714, 0.0471], ["O", 0.9992, 0.8656, 0.0222], ["Ca", 0.67, 0.632, 0.2915], ["O", 0.426, 0.8578, 0.6427], ["O", 0.1996, 0.6264, 0.4166]]}, "run_times": ["r²SCAN and HSE06 on the channel's crystal in our DFT code (4 atoms): 11 s on 16 vCPUs (Intel Xeon).", "melt, quench and vibrations of the glass with PET-MAD, 6 runs (108 atoms): 1,125 to 1,952 s each on 4 vCPUs (AMD EPYC, Intel Xeon).", "r²SCAN relaxation of the glass in our DFT code, 6 runs (108 atoms): 258 to 905 s each on 16 vCPUs (Intel Xeon).", "levels of the glass in our DFT code, once with HSE06 and twice with dielectric-dependent PBE0, 6 runs (108 atoms): 561 to 1,091 s each on 16 vCPUs (Intel Xeon).", "melt and quench of the insulator on the channel with PET-MAD, 10 runs (292 atoms): 621 to 1,936 s each on 16 vCPUs (AMD EPYC, Intel Xeon).", "r²SCAN relaxation of the stack in our DFT code, 10 runs (382 atoms): 521 to 1,952 s each on 16 vCPUs (Intel Xeon)."]}